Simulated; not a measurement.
{"formula": "CsCuPaTe4", "space_group": "P2_1/m", "property": "electric field gradients and quadrupole couplings", "method": {"name": "r²SCAN+rVV10", "program": "dft", "known_error": "In our tests on 74 crystals, 83 quadrupole couplings of various elements lay typically 10% from the measured ones, and within 25% four times in five, though small ones can be far off."}, "notes": ["The gradients are for atoms at rest. Vzz is the tensor's principal value of largest size. A coupling is the size of eQVzz/h, for the isotope's tabulated quadrupole moment Q (Stone, IAEA, INDC(NDS)-0833, 2021). A site's number counts its element's sites in the structure's order.", "Spin–orbit coupling is left out, which can move the gradients at and beside Pa and Te. In our tests it moved some heavy elements' by next to nothing, and Bi's in Bi₂Se₃ by over half.", "The remaining notes are on the crystal's structure and ground state.", "Few compounds of Pa have been made, so a missing competing phase is likelier than usual.", "DFT can miss strong correlation in the 5f bands of protactinium, so the real states at the Fermi level may be quite different."], "caution": "Some of these results are doubtful; see the notes after them.", "structure": {"cell": {"a": 7.399, "b": 6.329, "c": 10.371, "beta": 108.27}, "sites": [["Cs", "2e", 0.2031, 0.25, 0.0443], ["Cu", "2e", 0.7257, 0.25, 0.6611], ["Pa", "2e", 0.2736, 0.25, 0.5587], ["Te", "2e", 0.5515, 0.25, 0.8351], ["Te", "2e", 0.5661, 0.25, 0.4069], ["Te", "4f", 0.0132, 0.5058, 0.6924]], "relaxed_in": "r²SCAN+rVV10", "starting_structure": "a calculated one from the Alexandria database"}, "values": {"sites": {"Cs": {"Vzz_1e21_V_per_m2": 3.61, "asymmetry": 0.14, "isotope": "133Cs", "quadrupole_coupling_size_MHz": 0.299, "highest_NQR_line_MHz": 0.064}, "Cu": {"Vzz_1e21_V_per_m2": -3.24, "asymmetry": 0.42, "Vzz_axis": "towards a neighbouring Te", "isotope": "63Cu", "quadrupole_coupling_size_MHz": 17.3, "highest_NQR_line_MHz": 8.88}, "Pa": {"Vzz_1e21_V_per_m2": null}, "Te1": {"Vzz_1e21_V_per_m2": 18.6, "asymmetry": 0.02}, "Te2": {"Vzz_1e21_V_per_m2": -12.1, "asymmetry": 0.3}, "Te3": {"Vzz_1e21_V_per_m2": 40.8, "asymmetry": 0.36}}}, "ground_state": {"method": "r²SCAN+rVV10", "program": "dft", "energy_above_hull_meV_per_atom": 11, "magnetic_order": "none"}, "notes_on_the_results": {"notes": ["In 10²¹ V/m², Vzz comes out as +26.2 (asymmetry 0.44) at Pa. That isn't given as a value, since the f shell may be partly filled, and this calculation can't be relied on for which of its orbitals are filled.", "At Cu, a coarser mesh of k-points changes the gradient by 7%.", "By Löwdin's projections, Cu's d orbitals hold 9.75 electrons, and dxy + dx²−y² − (dxz + dyz)/2 − dz² is 0.00, with z along the axis of Vzz. These counts move charge from anions to cations, so they compare only between sites with like neighbours, and to about 0.03 electron. A positive imbalance makes Vzz more positive, but uneven p orbitals, which aren't counted, often outweigh it.", "At Cs, Te1, Te2 and Te3, a coarser mesh of k-points may change the gradient by up to a quarter, or by 0.04 × 10²¹ V/m² where it is small.", "The remaining notes are on the crystal's structure and ground state.", "Spin–orbit coupling takes the ground state's density of states at the Fermi level from 0.17 to 0.25 per eV per atom."]}, "run_times": {"this_property": ["r²SCAN+rVV10 single point with electric field gradients, 2 runs (14 atoms): 45 s (192 k-points) and 56 s (400 k-points) on 16 vCPUs (Intel Xeon).", "r²SCAN+rVV10 single point (14 atoms, 192 k-points): 70 s on 16 vCPUs (Intel Xeon).", "Together these used 46 vCPU-minutes."]}}